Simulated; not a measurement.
{"formula": "MgSn2Te4", "space_group": "C2/m", "property": "spin–orbit splittings at the band edges", "method": {"name": "r²SCAN with spin–orbit coupling", "program": "dft", "known_error": "In our tests on 11 semiconductors with no atom heavier than tellurium, r²SCAN's split-off energies were typically 5% under the measured ones (in Carrier and Wei, arXiv:cond-mat/0403409), while its gaps are usually too narrow, and its spin splittings have had only one test against measurement (Sakano et al., arXiv:1205.3005)."}, "notes": ["The bands, and so the gap, were made self-consistent with spin–orbit coupling, with no atom moved.", "The crystal has an inversion, which with time reversal keeps every level twofold, so no band's spins are split.", "The ground state's gap with the coupling is from another run, whose band edges were sought in another way.", "Coordinates of k are in the reciprocal axes of the conventional cell."], "caution": "The crystal's structure or ground state is in some doubt; see the notes after the results.", "values": {"r²SCAN_gap_without_the_coupling_eV": 0.09, "r²SCAN_gap_with_the_coupling_eV": 0.06, "valence_top_at": "near k = (0.01, 0, 0.32)", "conduction_bottom_at": "near k = (1, 0.4, −0.5)", "valence_spin_splitting_meV": 0, "valence_spin_splitting_coefficient_α_eV_Å": 0, "conduction_spin_splitting_meV": 0, "conduction_spin_splitting_coefficient_α_eV_Å": 0}, "structure": {"cell": {"a": 14.87, "b": 4.421, "c": 7.045, "beta": 110.71}, "sites": [["Mg", "2a", 0, 0, 0], ["Sn", "4i", 0.2813, 0, 0.3025], ["Te", "4i", 0.0857, 0, 0.4536], ["Te", "4i", 0.3677, 0, 0.998]], "relaxed_in": "r²SCAN+rVV10", "starting_structure": "a calculated one from the Alexandria database"}, "ground_state": {"method": "r²SCAN+rVV10", "program": "dft", "energy_above_hull_meV_per_atom": 49, "magnetic_order": "none"}, "notes_on_the_results": {"notes": ["Without the coupling, neither edge is a threefold level that lies clear of the other bands, so no split-off energy is given.", "The remaining notes are on the crystal's structure and ground state.", "In r²SCAN+rVV10, a gap as narrow as this crystal's is often half the real one, or less."]}, "run_times": {"this_property": ["r²SCAN single point, 2 runs (7 atoms): 6 s (48 k-points) and 11 s (200 k-points) on 4 vCPUs (AMD EPYC).", "r²SCAN single point with band energies (7 atoms, 120 k-points, bands at 176 k-points): 13 s on 16 vCPUs (AMD EPYC).", "r²SCAN single point with band energies, 4 runs (7 atoms, 120 k-points): from 9 s (bands at 17 k-points) to 15 s (bands at 102 k-points) on 4 vCPUs (AMD EPYC), summing to 51 s.", "r²SCAN+SOC single point with band energies (7 atoms, 72 k-points, with a search for the band edges over many further k-points): 15 s on 16 vCPUs (AMD EPYC).", "Together these used 12 vCPU-minutes."]}}